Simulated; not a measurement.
{"property": "capture of carriers at a defect's level", "host": "bixbyite In₂O₃", "formula": "In2O3", "space_group": "Ia-3", "defect": "Mn on a site of In", "symbol": "Mn_In", "level": "(+1/0)", "lies_on": "site 2 of In's 2 kinds (6 O at a mean 2.19 Å in the crystal)", "method": "Every value is calculated by DFT, and not measured, in our plane-wave PAW DFT code. Each is under its method's name: the screened hybrid HSE06; DD-r²SCAN, which is r²SCAN with a share of 1/ε∞ = 0.232 of unscreened exact exchange; the middle-range hybrid HISS; or plain r²SCAN, whose gap is too narrow. The cell has 160 sites, on r²SCAN's lattice, with one mean-value k-point and smooth cutoffs centred on 510 eV (HSE06 and HISS) and 540 eV (DD-r²SCAN and r²SCAN). Each charge's start came from a search of many sites, shapes and spins in r²SCAN and HSE06. HSE06 relaxed those starts. To find two states that a downhill path joins, one charge's structure is then given the other charge and relaxed. Each method relaxed both states at those spins, and followed each along the line through the minima, with closed shells kept unpolarised. Lower electronic states were searched for at both minima's structures, and not at the other points. The points take a looser SCF tolerance than the default, which moved a test's energy by under 0.2 meV. Where the carrier leaves its orbital on the defect, the difference of the two curves is extended as a straight line. Levels have Kumagai and Oba's correction (Phys. Rev. B 89, 195205), and count from that method's own band edges. The ions beyond the cell are added, as a second vibration that a point charge displaces, to the relaxation energies, Huang–Rhys factors, light, barriers and cross-sections. Cross-sections follow Alkauskas, Yan and Van de Walle (Phys. Rev. B 90, 075202), on each method's anharmonic curves. All take HSE06's electron–phonon coupling with the bands within 26 meV of the edge, uncorrected for the cell's charge, and a point charge's Sommerfeld factor at HSE06's harmonic mean mass. That analysis is by our own code. There is no spin–orbit coupling, dispersion term, vibrational entropy or narrowing of the gap by vibrations.", "lab_check": {"result": "This kind missed most of the marks that were set before it was compared with measurements. Only its levels passed. The figures are HSE06's, mostly for Si, Ge and GaN, and no gate oxide or silicon nitride was checked.", "levels": "Passed in HSE06 and DD-r²SCAN, and missed in the other two. 55 of 57 were found, and missed by 0.13 eV on average (10% of the gap), and by up to 0.67. DD-r²SCAN's missed by 0.13, HISS's by 0.18 and r²SCAN's by 0.28. Differences within a host missed by 0.14 eV, which is 90% of their mean size, though those over 0.2 eV had the right sign in 93% of pairs. The only three in oxides (Ga₂O₃ and ZnO) were all about 0.4 eV too shallow (34 to 71% of their depth). HSE06's gaps of GaN and AlN are 8% too narrow, and the other hybrids' 5 to 16% too wide. Oxides' gaps may be further off.", "relaxation_energies": "Missed. 20 were too large by 0.17 eV on average (53% of the measured mean), as an offset and not a factor, and the other hybrids' were larger still. In GaN about 0.07 eV of that comes from how the measured ones are defined. Changes within a host were good to 28%, and those over 0.1 eV had the right sign in 96% of pairs. Ten phonon energies were 37% too low, largely as they leave out the ions beyond the cell.", "light": "Missed. All 16 energies were too low, by 0.45 eV on average (17%; DD-r²SCAN's missed by 12% and HISS's by 11%) and by up to 1.3 in ZnO, though changes over 0.2 eV within a host all had the right sign. Ten widths in GaN were within 11% on average, but their order was unreliable.", "cross_sections": "Missed badly. 30 of 44 got a value. The 16 that release under three times their relaxation energy were off by a median factor of 10, and by up to 10⁵. The other 14 were off by a median factor of about 6,000, and by up to 10¹⁰ or more, nearly all too low, as were all 7 at attractive centres.", "barriers": "Missed. The cross-sections' own had a value for only 11, which missed by 0.02 eV on average, or as much as their size. Of the 16 classical barriers on the curves, 8 were under 0.1 eV, and the rest were 0.12 to 2.3 eV. So a high barrier or a small cross-section here doesn't show that the real capture is slow."}, "known_error": "A random sample, of 69 levels of 25 defects, was repeated in HSE06 in a cell about twice as large, at one k-point. In gaps over 2 eV the levels moved by 0.3% of the gap on average, the relaxation energies by 1.5% of their mean and the barriers by 5% of theirs. In narrower gaps those were 1.3%, 7% and 27%, the last mostly in a few cases. Cross-sections typically moved under twofold, but at worst by over 10⁵ (in Ge). By the later, fuller set of those repeats, about one in nine distances between the minima, and one in seven Huang–Rhys factors, moved by 10% or more. Searching 26 crossings in all coordinates changed their barriers by about 20% of their mean, and lowered 5 by over 0.1 eV. In a small cell, VASP's HSE06 repeated 172 sums of the two relaxation energies to 0.3% of their mean in the wider gaps, and to 0.5% in the narrower. In one more it ended in another electronic state, and was 55% higher. A barrier that rests on an extended curve is rough. Searching 47 defects again, with three times the random moves, found a state that was over 0.1 eV lower at 5 of their 154 stable charges (3%), all in oxides.", "definitions": "Q is the mass-weighted distance along the straight line from the higher charge's minimum (x = 0) to the lower's (x = 1). A charge's relaxation energy is its energy at the other's structure above its own minimum. Its phonon energy is from the cell's curvature along Q about that minimum, and its Huang–Rhys factor counts the phonons in its relaxation. A barrier on the curves is the least classical energy at which the two states meet, with the carrier at its band's edge. Tunnelling or a crossing off the line can make a real activation energy far lower, and a repulsive centre's field adds to it. Marcus's is (released − λ)²/4λ, for the mean relaxation energy λ, where the two are within twofold. A capture is inverted if it releases more than the final charge's relaxation energy. Light's energies are vertical ones, between the level and that band's edge. They're given where they lie in the gap and both charges keep the carrier on the defect, and don't show that it glows. A width is at half height, for a Gaussian. It takes one vibration along the line for all those in the cell, and so is narrower than they would give wherever soft and stiff ones both take part. A cross-section is for direct capture by many phonons alone, into one final structure, and is the coefficient over √(3kT/m), with the density-of-states mass. It leaves out capture through excited or hydrogen-like states, other vibrations, Auger capture and light, so a real one can be far larger. The carrier is taken to be in its band, though many oxides trap holes by themselves. A host's atom between the sites, with an empty site beside it, has sometimes just swung aside by about 1 Å, with its bonds whole. A small v is a vacancy.", "notes_with_values_in_HSE06_unless_they_name_another_method": ["In this host HSE06 traps a hole with no defect, about 0.12 eV from its band's edge. So a defect binds one only by as much as its level is deeper than that.", "Some of these results are doubtful; see the notes after them."], "band_gap_eV": {"HSE06": 2.6, "DD-r²SCAN": 3.52, "HISS": 3.55, "r²SCAN": 1.67}, "level_above_valence_band_eV": {"HSE06": 1.52, "DD-r²SCAN": 1.79, "HISS": 1.54, "r²SCAN": 1.43}, "distance_between_the_minima_u½Å": {"HSE06": 2.5, "DD-r²SCAN": 2.54, "HISS": 2.66, "r²SCAN": 2.39}, "longest_move_of_an_atom_Å": {"HSE06": 0.3, "DD-r²SCAN": 0.3, "HISS": 0.32, "r²SCAN": 0.28}, "part_of_each_relaxation_energy_from_ions_beyond_the_cell_eV": 0.22, "states": [{"charge": 1, "net_spin_μB": 3, "structure_in_HSE06": "One Mn lies on a 6-fold site of In, with 6 O at 1.93 to 2.00 Å.", "relaxation_energy_eV": {"HSE06": 1.16, "DD-r²SCAN": 1.17, "HISS": 1.25, "r²SCAN": 1.1}, "phonon_energy_meV": {"HSE06": 42, "DD-r²SCAN": 42, "HISS": 42, "r²SCAN": 42}, "Huang_Rhys_factor": {"HSE06": 26.0, "DD-r²SCAN": 26.0, "HISS": 27.0, "r²SCAN": 24.0}}, {"charge": 0, "net_spin_μB": 4, "structure_in_HSE06": "One Mn lies on a 6-fold site of In, with 6 O at 1.93 to 2.30 Å.", "relaxation_is_a_rough_one_from_an_extended_curve_in": "r²SCAN", "relaxation_energy_eV": {"HSE06": 1.42, "DD-r²SCAN": 1.48, "HISS": 1.59, "r²SCAN": 1.16}, "phonon_energy_meV": {"HSE06": 37, "DD-r²SCAN": 37, "HISS": 36, "r²SCAN": 36}, "Huang_Rhys_factor": {"HSE06": 36.0, "DD-r²SCAN": 37.0, "HISS": 41.0, "r²SCAN": 29.0}}], "electron_capture": {"reaction": "Mn_In(+1) + e⁻ → Mn_In(0)", "centre": "attractive", "energy_released_eV": {"HSE06": 1.08, "DD-r²SCAN": 1.73, "HISS": 2.0, "r²SCAN": 0.24}, "barrier_rests_on_an_extended_curve_in": "DD-r²SCAN, HISS and r²SCAN", "barrier_on_the_curves_eV": {"HSE06": 0.02, "DD-r²SCAN": 0.01, "HISS": 0.02}, "Marcus's_barrier_eV": {"HSE06": 0.01, "DD-r²SCAN": 0.03, "HISS": 0.06, "r²SCAN": 0.18}, "emitted_light_eV": {"DD-r²SCAN": 0.25, "HISS": 0.41}, "absorbed_light_that_frees_the_carrier_eV": {"HSE06": 2.25, "DD-r²SCAN": 2.9, "HISS": 3.25, "r²SCAN": 1.34}, "doubts_on_the_cross_section": "With the coupling at Mn_In(+1) instead, HSE06 gives 2.3e-15 cm². An attractive centre often captures much faster through its hydrogen-like states.", "direct_multiphonon_cross_section_at_300_K_cm²": {"HSE06": 1.1e-17, "DD-r²SCAN": 1.7e-17, "HISS": 1.3e-17, "r²SCAN": 1.1e-20}, "its_range_among_the_hybrids_in_decades": 0.2, "in_HSE06": {"coupling_eV_per_u½Å": 0.0007, "coupling_taken_at": "Mn_In(0)", "Sommerfeld_factor_at_300_K": 7.3, "coefficient_at_300_K_cm³_per_s": 2.7e-10, "cross_section_cm²": {"150 K": 2.1e-17, "450 K": 7e-18}, "its_activation_energy_near_300_K_eV": -0.03}}, "hole_capture": {"reaction": "Mn_In(0) + h⁺ → Mn_In(+1)", "centre": "neutral", "energy_released_eV": {"HSE06": 1.52, "DD-r²SCAN": 1.79, "HISS": 1.54, "r²SCAN": 1.43}, "barrier_rests_on_an_extended_curve_in": "r²SCAN", "barrier_on_the_curves_eV": {"HSE06": 0.04, "HISS": 0.03, "r²SCAN": 0.03}, "Marcus's_barrier_eV": {"HSE06": 0.01, "DD-r²SCAN": 0.04, "HISS": 0.0, "r²SCAN": 0.02}, "emitted_light_eV": {"HSE06": 0.36, "DD-r²SCAN": 0.62, "HISS": 0.3, "r²SCAN": 0.33}, "its_width_at_0_K_eV": {"DD-r²SCAN": 0.46}, "absorbed_light_that_frees_the_carrier_eV": {"DD-r²SCAN": 3.26, "HISS": 3.13}, "direct_multiphonon_cross_section_at_300_K_cm²": {"HSE06": 5.3e-16, "DD-r²SCAN": 5.9e-17, "HISS": 8e-16, "r²SCAN": 5.7e-16}, "its_range_among_the_hybrids_in_decades": 1.1, "in_HSE06": {"coupling_eV_per_u½Å": 0.0057, "coupling_taken_at": "Mn_In(+1)", "Sommerfeld_factor_at_300_K": 1.0, "coefficient_at_300_K_cm³_per_s": 2.8e-09, "cross_section_cm²": {"150 K": 5.7e-16, "450 K": 5.2e-16}, "its_activation_energy_near_300_K_eV": 0.0}}, "agreement_between_methods": {"the_level_lies": {"in the gap's upper half": "HSE06, DD-r²SCAN and r²SCAN", "in the gap's lower half": "HISS"}, "the_lower_barrier_on_the_curves_is": {"neither, within 0.05 eV or both too high": "HSE06 and HISS", "the electron's": "DD-r²SCAN", "the hole's": "r²SCAN"}, "the_electron's_capture_is": {"not inverted": "HSE06 and r²SCAN", "inverted": "DD-r²SCAN and HISS"}, "the_hole's_capture_is": {"inverted": "HSE06, DD-r²SCAN, HISS and r²SCAN"}, "range_of_λ_among_the_hybrids_as_percent_of_its_mean": 9}, "atoms_in_HSE06": {"orbital_that_takes_the_carrier": "By Löwdin's projections at x = 0.5 and one k-point, which can make like atoms differ, it has 40% on Mn1 (mostly d), 16% on O3 (mostly p), 16% on O4 (mostly p), 6% on O5 (mostly p) and 6% on O6 (mostly p), and 1% on the half of the atoms that is furthest from the defect.", "bonds_and_near_distances_that_change_most_Å_from_+1_to_0": ["O4–Mn1 1.973 → 2.298", "O3–Mn1 1.973 → 2.296", "In2–O4 2.291 → 2.144", "In1–O3 2.290 → 2.144", "O4–In3 2.307 → 2.179", "In4–O3 2.308 → 2.179"], "columns": "atom | place at x = 0, in Å from the defect's middle | move to x = 1, in Å | moments at x = 0 and 1, in μB | Bader charges likewise", "nearest_atoms": ["Mn1 | 0.00 0.00 0.00 | 0.00 0.00 0.14 | 3.03 3.78 | 2.04 1.86", "O1 | -0.88 1.00 1.41 | -0.01 0.03 0.10 | -0.01 0.01 | -1.23 -1.28", "O2 | 0.88 -1.00 1.41 | 0.01 -0.03 0.10 | -0.01 0.01 | -1.23 -1.28", "O3 | -1.25 -1.43 -0.54 | -0.14 -0.19 -0.18 | -0.01 0.06 | -1.24 -1.32", "O4 | 1.25 1.43 -0.54 | 0.14 0.19 -0.18 | -0.01 0.06 | -1.24 -1.32", "O5 | -1.24 1.06 -1.15 | -0.03 0.01 0.06 | -0.04 0.00 | -1.23 -1.29", "O6 | 1.24 -1.07 -1.15 | 0.03 -0.01 0.06 | -0.04 0.00 | -1.24 -1.29", "In1 | -0.03 -2.53 -2.14 | -0.01 0.01 0.01 | 0.01 0.01 | 1.98 1.98", "In2 | 0.03 2.53 -2.14 | 0.01 -0.01 0.01 | 0.01 0.01 | 1.98 1.98", "In3 | 2.52 0.34 -2.13 | -0.02 0.02 0.02 | 0.01 0.01 | 1.97 1.97", "In4 | -2.52 -0.34 -2.13 | 0.02 -0.02 0.02 | 0.01 0.01 | 1.97 1.97"]}, "curves_in_HSE06": {"columns": "x | Q in u½Å | the cell's energy in eV above its own minimum, of Mn_In(+1) | of Mn_In(0). Brackets mark a point that the curve leaves out, as one charge's electrons are changing their state there or before it, and a dash one that wasn't obtained.", "points": ["-1.15 | -2.87 | 2.639 | –", "-0.89 | -2.22 | 1.437 | –", "-0.62 | -1.55 | 0.636 | –", "-0.35 | -0.87 | 0.180 | (1.729)", "0.00 | 0.00 | 0.000 | 1.200", "0.25 | 0.63 | 0.075 | 0.644", "0.50 | 1.25 | 0.277 | 0.273", "0.75 | 1.88 | 0.574 | 0.065", "1.00 | 2.50 | 0.940 | 0.000", "1.36 | 3.41 | 1.544 | 0.123", "1.81 | 4.53 | (2.132) | 0.573", "2.30 | 5.75 | – | 1.371", "2.84 | 7.11 | – | 2.568"]}, "host_crystal": {"primitive_cell_Å": ["5.0785 5.0785 5.0785", "5.0785 -5.0785 -5.0785", "-5.0785 5.0785 -5.0785"], "supercell_matrix": [[-1, 1, 0], [-1, -1, -2], [-1, -2, -1]], "nearest_image_Å": 14.4, "means_over_directions_in_r²SCAN": {"optical_permittivity": 4.31, "static_permittivity": 10.5, "mean_longitudinal_optical_phonon_meV": 70}, "masses_of_one_band_and_valley_in_HSE06": {"electron": {"density_of_states": 0.22, "harmonic_mean": 0.22}, "hole": {"density_of_states": 5.0, "harmonic_mean": 4.4}}}, "notes_on_the_results": {"notes_with_values_in_HSE06_unless_they_name_another_method": ["This Mn_In(+1) lies 0.32 eV above the lowest that was found at that charge, which lies on site 1 of In's 2 kinds (6 O at a mean 2.18 Å in the crystal). The level between the two charges' lowest states, which needs a change of site, is at 1.84 eV from the valence band's edge."]}, "run_times": ["HSE06 relaxation and search for lower electronic states in our DFT code, 4 runs (160 atoms): 27 to 54 s each on one H100.", "HSE06 in our DFT code: both charges' relaxations, the points of both curves, and the searches for lower electronic states (160 atoms): 240 s on one H100.", "HSE06 relaxation of the perfect supercell, and band edges in the primitive cell, in our DFT code (160 atoms): 18 s on one H200.", "HSE06 electron–phonon couplings with the band edges in our DFT code (160 atoms): 301 s on one H100.", "DD-r²SCAN in our DFT code: both charges' relaxations, the points of both curves, and the searches for lower electronic states (160 atoms): 328 s on one H100.", "DD-r²SCAN relaxation of the perfect supercell, and band edges in the primitive cell, in our DFT code (160 atoms): 17 s on one H100.", "HISS in our DFT code: both charges' relaxations, the points of both curves, and the searches for lower electronic states (160 atoms): 310 s on one H100.", "HISS relaxation of the perfect supercell, and band edges in the primitive cell, in our DFT code (160 atoms): 38 s on one H200.", "r²SCAN in our DFT code: both charges' relaxations, the points of both curves, and the searches for lower electronic states (160 atoms): 1,258 s on 32 vCPUs (AMD EPYC 9755).", "r²SCAN relaxation of the perfect supercell, and band edges in the primitive cell, in our DFT code (160 atoms): 28 s on 32 vCPUs (AMD EPYC)."]}